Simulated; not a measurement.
{"material": "amorphous SiO₂/largely crystalline HfO₂ with an oxide layer of 75% Zr and 25% Nb", "family": "dipole layers between amorphous silica and largely crystalline hafnia", "design": {"dopant": "Nb", "codopant": "Zr", "share": 75}, "added_cations_1e14_per_cm2": {"Nb": 1.81, "Zr": 5.44}, "method": "Learned potentials made this structure. NEP89 quenched the two films, and PET-MAD relaxed them, and then, with every mass set to 25 u, melted the middle of the stack at 5000 K, held it at 3200 K for 4.5 ps, cooled it to 1400 K in 9 ps and then to 100 K, and relaxed it. r²SCAN at 500 eV (PAW, Γ point, dipole correction) then relaxed it for up to 12 steps, towards 0.12 eV/Å. Atoms tagged 0 stayed where the potentials put them, and those tagged 2 moved as one body. The undoped stacks' and crystalline oxides' values were calculated beforehand in the DFT code, with the same PAW files. A threshold shift is the vacuum step of a blank, which is the same stack with a layer of HfO₂, less this stack's.", "check_against_measurements": "This method missed its check: for six elements, differences between mean shifts were 0.32 V off, where 0.25 was allowed and predicting no change gives 0.44. That supports a large change's direction, and not its size. The other quantities are unchecked. No measured shift was compared for Nb. No measured shift was compared for Zr.", "limits": "There is no silicon channel, gate metal or fixed charge, and the layer was put at the interface by hand. The potentials have no explicit long-range electrostatics. PET-MAD's energies favour large dipoles more than r²SCAN's do, so it probably exaggerates differences between layers. The slab's free faces can set its gap. The melt's height is fixed by an assumed volume for each oxide, which the added thickness mostly repeats.", "note": "This is one small glass. Its step scatters from glass to glass by 0.6 to 1.2 V, depending on the layer, so only the mean of many is a prediction. A state's shares are as the DFT code divides it among the atoms, and another division would give other shares.", "zero_of_the_shifts": "The blank only adds HfO₂ to HfO₂, which should shift nothing, yet its vacuum step lies 0.26 ± 0.05 V from that of the stack with no layer, for an unknown cause. So the zero of these shifts is unsure by about that much, and those from the blank were mostly more negative than the measured ones. This layer's mean shift is negative from the blank and positive from the stack with no layer, so the calculation doesn't show which way it moves a threshold.", "threshold_shift_of_all_cells_V": {"mean": -0.087, "standard_error": 0.065, "cells": 128, "mean_from_the_stack_with_no_layer": 0.178}, "r2SCAN": {"vacuum_step_hafnia_less_silica_eV": 0.39, "slab_gap_eV": 3.261, "highest_filled_state_shares": {"O": 0.96, "Si": 0.0, "Hf": 0.04, "Zr": 0.0, "Nb": 0.0}, "lowest_empty_state_shares": {"O": 0.34, "Si": 0.02, "Hf": 0.01, "Zr": 0.07, "Nb": 0.55}, "threshold_shift_V": -1.772, "largest_force_left_eV_per_angstrom": 0.117, "dopants": {"Nb": {"effective_coordination_number": 4.18, "oxygen_bond_angstrom": 1.902, "share_of_its_oxygens_on_Si": 0.22, "share_of_its_oxygens_on_Hf": 0.44}, "Zr": {"effective_coordination_number": 5.47, "oxygen_bond_angstrom": 2.1, "share_of_its_oxygens_on_Si": 0.32, "share_of_its_oxygens_on_Hf": 0.57}}, "Si_O_Si_bridges": 41, "oxygens_on_one_Si": 13, "O_O_bonds": 0}, "structure_from_the_learned_potentials": {"cell_angstrom": [10.5, 10.5, 30.0], "elements": "O O O O O O O O Si O Si O O O Si O Si O O Si O Si O O Si Si Si O O O Si O O O Si O Si O O O Si O O O O O O O O Si Si Si Si O Si O O O O Si O O Si O Si O Si O O O Si Si Hf O O Hf Hf O O O O Hf O O O O O Hf O Hf O O O O Hf O O Hf O Hf O Hf O O O O O O Hf O O O O Hf Hf Hf O Hf O O Hf O O O Hf O Hf O O O Hf Hf O O Hf O Hf O O O Hf O Hf O O Zr O O O Zr O O O O O O O Zr O Zr O Nb Zr Zr O O O Nb O", "tags": "0010101011011011001010000001111001010101011010001010001011110011101010112121222212122121111211212112121222112222121121221121221221221121111212111111111111111111111111111", "positions_angstrom": [[5.346, 7.885, 5.774], [6.791, 5.822, 6.175], [7.986, 9.403, 10.2], [0.037, 2.566, 6.99], [3.511, 7.852, 19.287], [3.437, 4.273, 8.409], [4.345, 5.691, 10.784], [1.665, 0.792, 6.022], [3.058, 5.954, 11.823], [6.396, 0.962, 10.452], [1.586, 2.216, 6.784], [7.021, 4.955, 9.911], [9.195, 1.2, 10.467], [2.336, 8.826, 7.521], [7.852, 0.502, 9.827], [8.162, 1.767, 15.789], [7.77, 0.373, 6.623], [4.191, 5.452, 6.151], [9.498, 0.457, 13.002], [1.474, 7.513, 7.997], [6.398, 1.478, 12.93], [8.383, 5.905, 6.444], [7.542, 0.557, 8.219], [5.347, 9.317, 7.971], [9.937, 8.491, 6.234], [5.214, 8.133, 9.085], [2.143, 9.734, 6.16], [2.314, 0.452, 16.309], [2.175, 9.984, 10.486], [4.077, 8.467, 10.084], [10.132, 1.428, 11.891], [5.153, 6.782, 8.17], [8.458, 3.424, 8.31], [0.158, 2.393, 15.116], [2.932, 2.97, 9.224], [1.318, 1.266, 11.871], [5.375, 6.476, 6.573], [5.823, 6.978, 14.884], [8.534, 5.994, 8.07], [2.548, 7.56, 11.906], [9.028, 3.075, 6.812], [7.009, 9.821, 14.917], [9.793, 4.947, 10.168], [8.937, 9.77, 6.324], [1.439, 3.438, 9.78], [9.098, 7.178, 5.698], [3.725, 9.862, 5.719], [1.899, 6.135, 7.217], [1.704, 5.105, 11.562], [8.52, 4.809, 9.18], [6.0, 5.823, 10.813], [2.922, 4.879, 6.978], [5.168, 9.394, 6.342], [10.449, 7.977, 7.689], [7.302, 8.627, 11.437], [0.84, 8.941, 5.455], [6.362, 7.484, 10.347], [10.241, 3.108, 11.909], [6.411, 5.636, 12.328], [9.733, 1.527, 16.105], [6.382, 10.398, 5.909], [2.355, 1.893, 8.171], [2.538, 8.437, 10.539], [3.533, 2.063, 10.396], [5.682, 0.526, 11.865], [8.192, 1.866, 6.115], [2.726, 0.849, 11.233], [2.261, 3.598, 6.187], [1.69, 7.441, 9.582], [8.988, 4.465, 5.96], [0.532, 4.131, 10.907], [3.537, 1.422, 15.902], [3.973, 2.47, 24.119], [0.831, 8.271, 14.559], [2.684, 4.223, 24.489], [8.23, 9.582, 20.512], [1.307, 4.222, 23.02], [0.185, 9.472, 22.723], [7.965, 5.965, 22.529], [7.959, 9.467, 22.528], [4.113, 4.708, 18.514], [3.97, 9.47, 24.12], [0.573, 9.54, 18.433], [5.438, 5.971, 22.722], [5.124, 7.72, 24.541], [4.85, 2.546, 19.734], [2.711, 9.47, 22.537], [1.276, 9.297, 16.272], [6.874, 4.238, 20.736], [6.066, 4.205, 18.75], [9.359, 0.81, 20.21], [7.929, 7.719, 24.481], [7.14, 2.349, 18.722], [5.828, 3.594, 14.733], [1.306, 7.723, 23.021], [8.8, 7.738, 15.756], [2.678, 0.72, 24.491], [2.802, 9.546, 20.422], [0.96, 5.533, 14.19], [3.975, 5.97, 24.117], [6.543, 6.211, 19.131], [6.558, 4.222, 23.014], [6.87, 0.787, 20.887], [10.37, 7.723, 24.545], [5.126, 4.221, 24.542], [2.681, 7.723, 24.493], [1.905, 3.598, 17.334], [1.276, 2.889, 19.675], [9.218, 9.47, 24.112], [2.715, 5.974, 22.536], [0.188, 2.472, 22.723], [5.434, 9.472, 22.724], [1.481, 5.73, 19.065], [9.22, 2.471, 24.113], [0.222, 4.277, 18.503], [0.644, 0.951, 19.2], [5.121, 0.721, 24.544], [3.127, 2.776, 18.777], [7.928, 0.723, 24.477], [10.368, 0.721, 24.541], [8.643, 5.866, 16.486], [4.959, 7.268, 17.27], [7.931, 4.224, 24.49], [9.379, 6.178, 18.523], [6.551, 0.722, 23.012], [7.962, 2.479, 22.529], [0.46, 7.546, 19.146], [0.19, 5.973, 22.728], [10.372, 4.22, 24.543], [2.762, 0.73, 19.012], [1.305, 0.722, 23.019], [9.22, 5.969, 24.115], [10.11, 1.936, 17.666], [7.139, 4.735, 17.142], [6.554, 7.722, 23.011], [1.434, 8.012, 20.815], [3.18, 6.392, 17.824], [1.35, 0.382, 20.988], [8.086, 5.277, 14.586], [2.713, 2.468, 22.538], [8.102, 6.103, 20.34], [5.435, 2.472, 22.724], [8.157, 2.481, 20.441], [7.164, 9.595, 18.884], [10.25, 4.714, 16.554], [5.641, 0.788, 18.992], [5.187, 9.771, 17.538], [4.781, 9.855, 20.182], [3.236, 8.462, 15.374], [1.442, 3.862, 15.382], [3.568, 5.87, 13.345], [9.304, 7.862, 20.349], [8.249, 8.135, 12.601], [3.01, 2.642, 14.989], [6.812, 7.852, 20.898], [10.014, 10.39, 15.845], [4.711, 0.524, 15.168], [5.567, 8.174, 19.053], [1.478, 7.545, 17.286], [5.195, 8.823, 15.776], [2.819, 5.739, 15.9], [2.201, 6.843, 14.498], [6.445, 1.629, 14.855], [8.821, 9.183, 14.386], [6.065, 9.45, 12.059], [4.054, 0.457, 12.086], [9.323, 4.126, 20.047], [6.328, 5.335, 14.218], [4.362, 1.996, 17.229]]}, "structure_after_r2SCAN": {"cell_angstrom": [10.5, 10.5, 30.0], "elements": "O O O O O O O O Si O Si O O O Si O Si O O Si O Si O O Si Si Si O O O Si O O O Si O Si O O O Si O O O O O O O O Si Si Si Si O Si O O O O Si O O Si O Si O Si O O O Si Si Hf O O Hf Hf O O O O Hf O O O O O Hf O Hf O O O O Hf O O Hf O Hf O Hf O O O O O O Hf O O O O Hf Hf Hf O Hf O O Hf O O O Hf O Hf O O O Hf Hf O O Hf O Hf O O O Hf O Hf O O Zr O O O Zr O O O O O O O Zr O Zr O Nb Zr Zr O O O Nb O", "tags": "0010101011011011001010000001111001010101011010001010001011110011101010112121222212122121111211212112121222112222121121221121221221221121111212111111111111111111111111111", "positions_angstrom": [[5.346, 7.885, 5.774], [6.791, 5.822, 6.175], [8.004, 9.476, 10.227], [0.037, 2.566, 6.99], [3.715, 8.421, 19.348], [3.437, 4.273, 8.409], [4.41, 5.725, 10.864], [1.665, 0.792, 6.022], [3.114, 6.002, 11.902], [6.335, 0.98, 10.374], [1.586, 2.216, 6.784], [7.07, 5.001, 9.99], [9.157, 1.309, 10.431], [2.336, 8.826, 7.521], [7.826, 0.556, 9.826], [8.187, 2.172, 15.736], [7.77, 0.373, 6.623], [4.191, 5.452, 6.151], [9.456, 0.667, 12.971], [1.474, 7.513, 7.997], [6.331, 1.687, 12.772], [8.383, 5.905, 6.444], [7.542, 0.557, 8.219], [5.347, 9.317, 7.971], [9.937, 8.491, 6.234], [5.214, 8.133, 9.085], [2.143, 9.734, 6.16], [2.382, 0.957, 16.225], [2.146, 10.0, 10.47], [4.049, 8.472, 10.047], [10.116, 1.566, 11.829], [5.153, 6.782, 8.17], [8.458, 3.424, 8.31], [0.159, 2.883, 15.041], [2.932, 2.97, 9.224], [1.283, 1.322, 11.804], [5.375, 6.476, 6.573], [5.856, 7.421, 14.822], [8.534, 5.994, 8.07], [2.552, 7.619, 11.92], [9.028, 3.075, 6.812], [7.037, 10.224, 14.797], [9.843, 4.998, 10.099], [8.937, 9.77, 6.324], [1.456, 3.472, 9.774], [9.098, 7.178, 5.698], [3.725, 9.862, 5.719], [1.899, 6.135, 7.217], [1.767, 5.148, 11.568], [8.52, 4.809, 9.18], [6.063, 5.898, 10.907], [2.922, 4.879, 6.978], [5.168, 9.394, 6.342], [10.449, 7.977, 7.689], [7.312, 8.73, 11.478], [0.84, 8.941, 5.455], [6.368, 7.555, 10.348], [10.249, 3.221, 11.871], [6.513, 5.883, 12.416], [9.765, 1.977, 16.036], [6.382, 10.398, 5.909], [2.355, 1.893, 8.171], [2.522, 8.456, 10.531], [3.537, 2.063, 10.382], [5.638, 0.614, 11.823], [8.192, 1.866, 6.115], [2.7, 0.866, 11.216], [2.261, 3.598, 6.187], [1.683, 7.444, 9.581], [8.988, 4.465, 5.96], [0.575, 4.222, 10.887], [3.599, 1.946, 15.834], [4.085, 3.181, 24.087], [0.846, 8.673, 14.551], [2.796, 4.934, 24.457], [8.338, 10.262, 20.484], [1.42, 4.933, 22.987], [0.298, 10.183, 22.69], [8.078, 6.676, 22.496], [8.072, 10.178, 22.496], [4.169, 5.284, 18.471], [4.082, 10.181, 24.087], [0.517, 10.137, 18.364], [5.551, 6.682, 22.689], [5.236, 8.431, 24.508], [4.962, 3.142, 19.627], [2.824, 10.181, 22.504], [1.339, 9.82, 16.187], [6.955, 4.921, 20.687], [6.122, 4.847, 18.694], [9.452, 1.489, 20.222], [8.042, 8.43, 24.448], [7.263, 3.063, 18.652], [5.961, 3.913, 14.622], [1.419, 8.434, 22.989], [8.831, 8.24, 15.841], [2.791, 1.431, 24.458], [2.946, 10.22, 20.408], [1.001, 5.988, 14.126], [4.088, 6.681, 24.085], [6.687, 6.853, 19.03], [6.671, 4.932, 22.982], [6.971, 1.468, 20.828], [10.483, 8.434, 24.512], [5.238, 4.932, 24.509], [2.794, 8.434, 24.46], [1.965, 4.168, 17.31], [1.347, 3.474, 19.615], [9.331, 10.181, 24.08], [2.828, 6.685, 22.503], [0.3, 3.183, 22.691], [5.547, 10.183, 22.692], [1.569, 6.38, 19.066], [9.332, 3.182, 24.08], [0.349, 4.919, 18.524], [0.695, 1.529, 19.151], [5.234, 1.432, 24.511], [3.211, 3.325, 18.715], [8.041, 1.434, 24.444], [10.481, 1.432, 24.508], [8.668, 6.404, 16.538], [5.007, 7.864, 17.216], [8.044, 4.934, 24.457], [9.457, 6.798, 18.507], [6.664, 1.433, 22.979], [8.074, 3.19, 22.496], [0.526, 8.214, 19.145], [0.303, 6.684, 22.696], [10.485, 4.93, 24.51], [2.785, 1.291, 18.918], [1.417, 1.433, 22.987], [9.332, 6.68, 24.082], [10.17, 2.379, 17.573], [6.96, 5.407, 16.906], [6.666, 8.433, 22.978], [1.552, 8.71, 20.752], [3.277, 7.014, 17.866], [1.481, 1.048, 20.951], [8.242, 5.793, 14.599], [2.826, 3.179, 22.505], [8.182, 6.771, 20.321], [5.548, 3.183, 22.691], [8.234, 3.154, 20.421], [7.312, 10.281, 18.83], [10.262, 5.222, 16.582], [5.824, 1.416, 18.856], [5.36, 10.339, 17.428], [4.906, 10.549, 20.056], [3.287, 8.957, 15.2], [1.426, 4.358, 15.376], [3.617, 6.029, 13.411], [9.391, 8.515, 20.358], [8.288, 8.346, 12.654], [3.018, 3.17, 14.957], [6.902, 8.531, 20.834], [10.063, 10.849, 15.735], [4.743, 1.026, 15.086], [5.694, 8.828, 18.977], [1.673, 8.226, 17.355], [5.24, 9.295, 15.692], [2.781, 6.329, 15.929], [2.269, 7.289, 14.423], [6.524, 1.973, 14.698], [8.87, 9.555, 14.358], [6.049, 9.546, 12.049], [4.012, 0.465, 12.08], [9.432, 4.772, 20.041], [6.467, 5.726, 14.362], [4.412, 2.511, 17.167]]}, "run_times": ["melt and quench of 2 cells with the learned potential PET-MAD, 64 runs (169 atoms): 2,537 to 5,374 s each on 4 vCPUs (AMD EPYC, Intel Xeon).", "r²SCAN relaxation, 128 runs (169 atoms): 93 to 1,081 s each on 16 vCPUs (AMD EPYC, Intel Xeon).", "HSE06 single point, 4 runs (169 atoms): 486 to 819 s each on 16 vCPUs (AMD EPYC, Intel Xeon)."]}